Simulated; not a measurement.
{"formula": "Bi2Se3", "space_group": "R-3m", "property": "a dopant's or impurity's charge states, levels and formation energy", "of": {"defect": "Cl on Se's site", "site": ["Se", "6c", 0, 0, 0.2143]}, "series": ["Guests on Se's site in Bi2Se3 (R-3m)", "Cl on Se's site in different crystals"], "results": {"r²SCAN+rVV10": {"method": {"name": "r²SCAN+rVV10 supercell at one k-point, searched from several starting structures in PBEsol, corrected for its size, and set against HSE06's band edges, with the energies of the states that are stable or nearly so from a larger supercell of 95 atoms at four k-points", "program": "VASP 6.6.1 for the supercells and the alignment of the band edges, and our DFT code for the host's permittivities, gap in HSE06 and competing phases, with our own scripts for the search, the relaxations and the size correction", "known_error": "As it's run here, 16 levels of single donors were 0.12 eV from measured ones on average, or 39% of their mean depth. It gave no value for 4 more, which may be the harder ones. For impurities of all sorts it missed our pass mark in Ge, since it lacked over a fifth of the levels and it often mistook the change from one guest to another: 29 levels were 24% of the gap off on average, and mostly too high. The tests of the method as it's run here weren't blind: the calculation, and our rules for which values count, were refined after results on those cases had been seen, though nothing was fitted to them. With earlier builds and no larger supercell, a blind test missed our pass mark on 20 donors, whose depths were 0.15 eV from measured ones on average (75% of the mean depth). Formation energies were checked only for 8 interstitial 3d metals in Si, and were 0.43 eV (16%) from measured ones on average, and mostly too low.", "formation_energies": "They are VASP's, all lowered by 0.03 eV, which is our DFT code's difference from it on single points at a charge of +1, each with its own elements. That is because VASP's PAW files here are lighter."}, "values": {"host_band_gap_in_HSE06_eV": 0.81, "stable_charges": [1, 0], "further_charges_may_be_stable": true, "transition_levels": [{"charges": "+1/0", "rests_on": "a hydrogen-like model with r²SCAN's band mass", "above_valence_band_eV": 0.81, "below_conduction_band_eV": 0.0, "kind": "shallow donor"}], "formation_energy_with_fermi_level_at_valence_band_top_eV": {"+1": -0.4, "0": 0.41}, "formation_energy_with_fermi_level_in_mid_gap_eV": 0.01, "growth_for_these_energies": {"favours_the_defect": "most", "chemical_potentials_from_elements_at_0_K_eV": {"Cl": -1.72, "Se": -0.73}, "in_equilibrium_with": ["elemental Bi", "solid BiSeCl from the Materials Project"]}}, "bader_charges": {"method": "Bader's partition of r²SCAN+rVV10's density in our DFT code, on VASP's structures and spins, in units of e. They are usually much smaller than formal charges.", "by_the_cell's_charge": {"+1": {"guest": -0.63, "atom_that_it_replaces": -0.66, "nearest_neighbours": [{"element": "Bi", "count": 3, "mean_charge": 1.2, "in_the_perfect_crystal": 1.11}]}}}, "second_code": {"method": "Our DFT code repeated the stable states in r²SCAN+rVV10 as single points on VASP's structures and spins, with its own PAW files and its own energies of the elements. It then searched each for a lower electronic state, with the spin free and the atoms held. The structures, the band edges, any change in a larger supercell and any hydrogen-like estimate are taken from the first calculation, so those aren't checked.", "formation_energy_from_the_elements_in_mid_gap": {"VASP_eV": -0.95, "dft_eV": -0.99, "difference_as_percent": -3.4}, "search_by_charge": {"+1": "It found no state more than 0.05 eV lower."}}}, "HSE06": {"method": {"name": "HSE06 supercell at one k-point, with the atoms relaxed from where r²SCAN+rVV10 left them after a search in PBEsol, and corrected for its size, with r²SCAN+rVV10's changes of energy in a larger supercell of 95 atoms at four k-points", "program": "Our DFT code, after the semilocal runs in VASP 6.6.1, with our own scripts for the search, the relaxations and the size correction", "known_error": "As it's run here, 19 levels of single donors were 0.10 eV from measured ones on average, or 32% of their mean depth. It gave no value for 1 more, which may be the harder ones. For impurities of all sorts it missed our pass mark in Ge, since it lacked over a fifth of the levels and it often mistook the change from one guest to another: 30 levels were 24% of the gap off on average, and mostly too high. The tests of the method as it's run here weren't blind: the calculation, and our rules for which values count, were refined after results on those cases had been seen, though nothing was fitted to them. With an earlier build of VASP, no larger supercell and the atoms held, a blind test missed our pass mark on 20 donors, whose depths were 0.13 eV from measured ones on average (59% of the mean depth)."}, "values": {"host_band_gap_eV": 0.84, "stable_charges": [1, 0], "further_charges_may_be_stable": true, "transition_levels": [{"charges": "+1/0", "rests_on": "a hydrogen-like model with r²SCAN's band mass", "above_valence_band_eV": 0.84, "below_conduction_band_eV": 0.0, "kind": "shallow donor"}]}}, "DD-RSH-CAM": {"method": {"name": "DD-RSH-CAM supercell at one k-point, with the atoms relaxed from where r²SCAN+rVV10 left them after a search in PBEsol, and corrected for its size, with r²SCAN+rVV10's changes of energy in a larger supercell of 95 atoms at four k-points", "program": "Our DFT code, after the semilocal runs in VASP 6.6.1, with our own scripts for the search, the relaxations and the size correction", "known_error": "As it's run here, 20 levels of single donors were 0.15 eV from measured ones on average, or 50% of their mean depth, and mostly too deep. For impurities of all sorts it missed our pass mark in Ge, since it lacked over a fifth of the levels and it often mistook the change from one guest to another: 30 levels were 23% of the gap off on average, and mostly too high. The tests of the method as it's run here weren't blind: the calculation, and our rules for which values count, were refined after results on those cases had been seen, though nothing was fitted to them. With an earlier build of VASP, no larger supercell and the atoms held, a blind test missed our pass mark on 17 donors, whose depths were 0.19 eV from measured ones on average (79% of the mean depth)."}, "values": {"host_band_gap_eV": 0.75, "stable_charges": [1, 0], "further_charges_may_be_stable": true, "transition_levels": [{"charges": "+1/0", "rests_on": "a hydrogen-like model with r²SCAN's band mass", "above_valence_band_eV": 0.75, "below_conduction_band_eV": 0.0, "kind": "shallow donor"}]}}}, "agreement": "The functionals r²SCAN+rVV10, HSE06 and DD-RSH-CAM agree that this defect can turn positive (a donor level), and that it is stable at a charge of +1 and 0. A level counts here however deep it is, and needn't dope the crystal. Further charges may be stable in each. The one level that can be compared is (+1/0): r²SCAN+rVV10, HSE06 and DD-RSH-CAM make it shallow by the same hydrogen-like model, and differ by under 1% of the gap. These results aren't independent: the hybrids start from r²SCAN+rVV10's structures and spins, or from each other's, and try no other charge, and r²SCAN+rVV10 takes HSE06's band edges.", "formation_energy_from_the_elements_in_mid_gap": {"about": "The guest comes from its element at 0 K, and any atom that it replaces returns to its own, so no compound limits their chemical potentials. The Fermi level is in the middle of HSE06's gap, and each method has its own lowest charge there. The elements have r²SCAN's structures and magnetic orders in each method, but for weak moments and moves worth under 0.05 eV, and any change that r²SCAN found in a larger supercell is added in each. Unless it's noted otherwise, the r²SCAN and rev-vdW-DF2 values are VASP's, shifted by our DFT code's difference from it on single points in r²SCAN. The HSE06 value comes from the same code and supercells as its levels, with no dispersion forces. The rev-vdW-DF2 value comes from single points in VASP on r²SCAN's structures and spins, at each charge within 0.5 eV of the lowest in r²SCAN. HSE06's and rev-vdW-DF2's formation energies haven't been checked against measurements.", "r²SCAN+rVV10": {"program": "VASP, shifted towards our DFT code", "charge": 1, "energy_eV": -0.99}, "HSE06": {"program": "our DFT code", "charge": 1, "energy_eV": -0.86, "by_charge_with_fermi_level_at_valence_band_top_eV": {"+1": -1.28}}, "rev-vdW-DF2": {"program": "VASP, shifted towards our DFT code", "charge": 1, "energy_eV": -1.02}, "agreement": {"on_the_sign": "they agree", "spread_eV": 0.16, "spread_as_percent_of_the_mean_size": 17}}, "explaining_quantities": {"about": "These are for the first supercell, and the charges that came out stable, except those whose energy is only an estimate. Each functional relaxes from the last one's structure, and stops once it's predicted to gain under 8 meV more (16 in r²SCAN, after its first step), so distances may be a few hundredths of an Å off its own minimum, or still the last one's. One k-point can split bonds that should be equal, by as much as 6% for a soft centre in a narrow gap, and so a splitting of that size doesn't show a real distortion. A guest's move off its site may be false too. Orbitals are Kohn–Sham ones at the supercell's one k-point, which misses the band edges, and count from that functional's own valence-band top with no correction for the cell's charge, so they aren't transition levels. The nearest atoms needn't all be bonded.", "host_band_edges_on_r²SCAN+rVV10's_structure_with_the_mean_potentials_aligned": {"r²SCAN+rVV10": {"valence_band_top_eV": 0.0, "conduction_band_bottom_eV": 0.59}, "HSE06": {"valence_band_top_eV": -0.17, "conduction_band_bottom_eV": 0.64}}, "host_static_permittivity_in_r²SCAN_principal_values": [14.5, 81.7, 81.7], "r²SCAN+rVV10": {"moments_and_shares": "within VASP's atomic spheres", "nearest_atoms_of_the_replaced_atom_Å": {"Bi": [2.84, 2.85, 2.86]}, "by_charge": {"+1": {"nearest_atoms_Å": {"Bi": [2.93, 2.93, 2.94]}, "guest_off_its_site_Å": 0.13, "largest_move_of_a_host_atom_Å": 0.15, "the_cell's_moment_μB": 0, "highest_filled_orbital": {"eV": -0.31, "percent_on_the_guest": 0}, "lowest_empty_orbital": {"eV": 1.13, "percent_on_the_guest": 1}}}}, "HSE06": {"moments_and_shares": "Hirshfeld's and Voronoi's, in our DFT code", "nearest_atoms_of_the_replaced_atom_Å": {"Bi": [2.84, 2.84, 2.85]}, "by_charge": {"+1": {"nearest_atoms_Å": {"Bi": [2.92, 2.93, 2.94]}, "guest_off_its_site_Å": 0.15, "largest_move_of_a_host_atom_Å": 0.17, "the_cell's_moment_μB": 0, "highest_filled_orbital": {"eV": -0.31, "percent_on_the_guest": 0}, "lowest_empty_orbital": {"eV": 1.39, "percent_on_the_guest": 1}}}}, "DD-RSH-CAM": {"moments_and_shares": "Hirshfeld's and Voronoi's, in our DFT code", "nearest_atoms_of_the_replaced_atom_Å": {"Bi": [2.84, 2.84, 2.85]}, "by_charge": {"+1": {"nearest_atoms_Å": {"Bi": [2.92, 2.92, 2.93]}, "guest_off_its_site_Å": 0.16, "largest_move_of_a_host_atom_Å": 0.16, "the_cell's_moment_μB": 0, "highest_filled_orbital": {"eV": -0.34, "percent_on_the_guest": 0}, "lowest_empty_orbital": {"eV": 1.29, "percent_on_the_guest": 1}}}}}, "structure": {"host": {"relaxed_in": "r²SCAN+rVV10", "relaxed_by": "our DFT code", "cell": {"a": 4.145, "c": 29.28}, "sites": [["Bi", "6c", 0, 0, 0.3994], ["Se", "3a", 0, 0, 0], ["Se", "6c", 0, 0, 0.2143]], "starting_structure": "a measured one from the Crystallography Open Database"}, "defect_in_r²SCAN+rVV10": {"supercell_vectors_Å": [[-10.362, 3.589, 0.0], [-4.145, -4.786, -9.76], [-6.217, -5.982, 9.76]], "the_16_nearest_atoms_from_the_guest_by_charge_Å": {"+1": [["Bi", 0.0, 2.51, 1.51], ["Bi", 2.17, -1.26, 1.51], ["Bi", -2.19, -1.27, 1.5], ["Se", -2.05, 1.2, -2.9], ["Se", 0.01, -2.38, -2.91], ["Se", 2.06, 1.19, -2.92], ["Se", -2.08, 1.19, 3.35], ["Se", 2.07, 1.19, 3.36], ["Se", 2.05, 3.58, -0.13], ["Se", -0.01, -2.41, 3.35], ["Se", -2.06, 3.59, -0.14], ["Se", 4.14, -0.03, -0.12], ["Se", 2.07, -3.59, -0.15], ["Se", -4.15, -0.03, -0.14], ["Se", -2.1, -3.6, -0.14], ["Bi", -4.12, 2.39, 1.4]]}}}, "notes": {"on all the methods": ["Charges from +1 to −1 were calculated, in a supercell of 50 atoms whose images lie 11.0 Å apart. There, at one mean-value k-point, away from Γ, VASP relaxed 26 defect structures with PBEsol, and then, with r²SCAN+rVV10, the best at each charge that the defect held. A relaxation stops, often at its first step in the second functional, once it is predicted to gain under 4 meV more in the first or 8 meV in the second (16 after its first step), and that gain is counted. One that runs out of steps may have up to 50 meV left. The size correction (after Kumagai and Oba) uses a static permittivity of 15 to 82 by axis. Of the structures in PBEsol, 4 began from random distortions on the reported site, at a charge of +1. Where PBEsol left other forms near the best there, the lowest few were relaxed in r²SCAN+rVV10 too. That stage found no clearly lower state that is counted. Each of two sites of Se had its own search through the charges. The numbers here are for the site Se2, on which the defect costs least in r²SCAN+rVV10, to within 0.05 eV, at a charge of +1.", "At a charge of −1 the extra electrons spread widely from each of the search's usual starting structures that settled in PBEsol, whose conduction band lies too low. So four distorted starting structures were relaxed again at a k-point where that band lies 0.31 eV higher. None gave a settled structure with those electrons localised in the gap. A DX centre isn't ruled out.", "The levels on the other site are only for information, and are from r²SCAN+rVV10's energies in the first supercell, counted from HSE06's valence-band top. On Se1 it costs 0.04 eV less in mid-gap, and has (+1/0) shallow, under 0.01 eV from the conduction-band bottom by a hydrogen-like model.", "Only the nearest neighbours are listed, so longer bonds may be left out.", "An element's sites are numbered in the order in which the structure lists them.", "Every value leaves out spin–orbit coupling, which in r²SCAN+rVV10 narrows the host's gap by 0.55 eV (91%).", "The host was relaxed with its symmetry kept. On a coarser k-mesh that both codes took, VASP's gap with the supercell's PAW files differs from our DFT code's in HSE06 by +0.001 eV (+0.1%), and in DD-RSH-CAM by +0.022 eV (+3.0%).", "DD-RSH-CAM's share of exact exchange comes from the electronic permittivity in r²SCAN, and wasn't made self-consistent. Fitted to the screening in the random-phase approximation on r²SCAN's bands, its inverse range is 1.19 Å⁻¹.", "Spin–orbit coupling closes the host's gap in r²SCAN, or nearly does, and may invert its bands, so that gap's change may understate how far the edges move.", "The search can still miss a lower structure. In 91 settled defects of a random sample, twelve further random starting structures at each charge that they held lowered the least energy at some Fermi level by over 0.1 eV in 11, in r²SCAN's first supercell. The median of those falls was 0.4 eV (17% of the gap), and the largest 1.9 eV. Counting unstable charges too, 27 of 424 states fell by over 0.1 eV. This record's values include no such further random structures.", "To scale any error here, 0.1 eV is 12% of this crystal's gap in HSE06. The tests and other runs of ours that the methods' notes cite mostly used earlier builds of the programs."], "on r²SCAN+rVV10": ["Aligned by the mean electrostatic potential, HSE06's valence-band top lies 0.17 eV below r²SCAN+rVV10's, and its conduction-band bottom 0.05 eV above r²SCAN+rVV10's, whose gap is 0.59 eV with the supercell's settings. Unless it is said below, a deep level stays put while those edges move, so its depth changes by that edge's shift.", "With r²SCAN+rVV10, VASP also relaxed the states that are stable or nearly so in a larger supercell, of 95 atoms whose images lie 14.3 Å apart, and corrected them likewise. That changed their energies by +0.08 eV at +1. In that cell they and the perfect crystal were last relaxed with four k-points in place of one, which by itself changed their energies by up to 0.05 eV. The results include those changes, while the structures are the first cell's. Any other charge takes the change of the nearest one that was repeated. Counting from the valence-band top, the first cell alone gave (+1/0) shallow, under 0.01 eV from the conduction-band bottom by a hydrogen-like model.", "The level (+1/0) is shallow: no deeper state of its electron was found by a search that began in PBEsol, and a hydrogen-like model with a calculated band mass of 0.17 free-electron masses binds it by under 0.01 eV.", "At a charge of +1, it has 3 Bi at 2.93 Å, where Se had 3 Bi at 2.85 Å.", "Cl₂ is taken as no richer than at 1000 K and 1 bar, and all else is at 0 K. With the Fermi level less than 0.40 eV above the valence-band top its energy is below zero, so it would form until it had pushed the Fermi level back.", "The chemical potentials rest on energies at 0 K in r²SCAN+rVV10, by our DFT code, of the elements, the host and any competing phases, each relaxed within its symmetry and searched for lower magnetic states in small cells. Those phases were picked from lists of known and predicted crystals by earlier calculations and learned potentials' estimates, so one may have been missed. Unmeasured cells that seem to be only the host with a little of the guest weren't counted."], "on HSE06": ["Our DFT code then relaxed the perfect cell and two of the defect's structures in HSE06, on the same lattice but without dispersion forces. The perfect cell's atoms moved by up to 0.03 Å, which gained 0.04 eV, and the defect's structures were given the same moves beforehand. The valence-band top and the gap of 0.84 eV are HSE06's by our DFT code for the crystal's own cell, whose atoms were relaxed likewise, but on a k-mesh and with its symmetry kept. That widened the gap by 0.03 eV.", "At each structure's end our DFT code searched for a lower electronic state, with the net spin free. The atoms were held in that search, so it can miss a state that is lower only once they have moved. For the states that count it found none more than 0.03 eV lower.", "With r²SCAN+rVV10, VASP also relaxed the states that are stable or nearly so in a larger supercell, of 95 atoms whose images lie 14.3 Å apart, and corrected them likewise. That changed their energies by +0.08 eV at +1. In that cell they and the perfect crystal were last relaxed with four k-points in place of one, which by itself changed their energies by up to 0.05 eV. HSE06 wasn't run in that cell, and its energies at those charges are given the same changes. Any other charge takes the change of the nearest one that was repeated.", "As the Fermi level rises through the gap, the defect's charge goes from +1 to 0. (+1/0) is shallow: no deeper state of its electron was found, and a hydrogen-like model with a calculated band mass of 0.17 free-electron masses binds it by under 0.01 eV. No negative state was found to be stable in the gap.", "Counting from the valence-band top, the study from r²SCAN+rVV10's energies, in HSE06's gap of 0.81 eV on r²SCAN's structure, has (+1/0) shallow, under 0.01 eV from the conduction-band bottom by a hydrogen-like model.", "At a charge of +1, it has 3 Bi at 2.93 Å, where Se had 3 Bi at 2.84 Å.", "In HSE06 some of the charge is in a band at a charge of 0, so that state is left out.", "The defect's own relaxation in HSE06 gained 0.01 eV at +1.", "These further numbers aren't settled. A state at a charge of 0 isn't counted, since some of the charge is in a band. If it is counted, then by HSE06's own states, at +1 and 0, (+1/0) lies 0.44 eV inside the conduction band. The energy of so spread an electron depends on the cell. At its one k-point, the perfect crystal's lowest empty level lies 0.55 eV above the conduction-band bottom, and the electron gains up to 0.09 eV by exchange with itself.", "A shallow level's depth isn't the hybrid's own, since the model takes the mass and permittivity that the study in r²SCAN used."], "on DD-RSH-CAM": ["Our DFT code then relaxed the perfect cell and two of the defect's structures in DD-RSH-CAM, on the same lattice but without dispersion forces. The perfect cell's atoms moved by up to 0.01 Å, which gained 0.01 eV, and the defect's structures were given the same moves beforehand. The valence-band top and the gap of 0.75 eV are DD-RSH-CAM's by our DFT code for the crystal's own cell, whose atoms were relaxed likewise, but on a k-mesh and with its symmetry kept. That widened the gap by 0.02 eV. DD-RSH-CAM's share of exact exchange falls from 100% at short range to 6% at long range, which is the inverse of the crystal's electronic permittivity, and is half way between at 0.4 Å.", "At each structure's end our DFT code searched for a lower electronic state, with the net spin free. The atoms were held in that search, so it can miss a state that is lower only once they have moved. For the states that count it found none more than 0.03 eV lower.", "With r²SCAN+rVV10, VASP also relaxed the states that are stable or nearly so in a larger supercell, of 95 atoms whose images lie 14.3 Å apart, and corrected them likewise. That changed their energies by +0.08 eV at +1. In that cell they and the perfect crystal were last relaxed with four k-points in place of one, which by itself changed their energies by up to 0.05 eV. DD-RSH-CAM wasn't run in that cell, and its energies at those charges are given the same changes. Any other charge takes the change of the nearest one that was repeated.", "As the Fermi level rises through the gap, the defect's charge goes from +1 to 0. (+1/0) is shallow: no deeper state of its electron was found, and a hydrogen-like model with a calculated band mass of 0.17 free-electron masses binds it by under 0.01 eV. No negative state was found to be stable in the gap.", "Counting from the valence-band top, the study from r²SCAN+rVV10's energies, in HSE06's gap of 0.8 eV, has (+1/0) shallow, under 0.01 eV from the conduction-band bottom by a hydrogen-like model.", "At a charge of +1, it has 3 Bi at 2.93 Å, where Se had 3 Bi at 2.85 Å.", "In DD-RSH-CAM some of the charge is in a band at a charge of 0, so that state is left out.", "The defect's own relaxation in DD-RSH-CAM gained 0.01 eV at +1.", "These further numbers aren't settled. A state at a charge of 0 isn't counted, since some of the charge is in a band. If it is counted, then by DD-RSH-CAM's own states, at +1 and 0, (+1/0) lies 0.41 eV inside the conduction band. The energy of so spread an electron depends on the cell. At its one k-point, the perfect crystal's lowest empty level lies 0.55 eV above the conduction-band bottom, and the electron gains up to 0.11 eV by exchange with itself.", "A shallow level's depth isn't the hybrid's own, since the model takes the mass and permittivity that the study in r²SCAN used."]}, "run_times": ["HSE06 single point, with a search for lower states, in our DFT code (50 atoms): 289 s on 8 vCPUs (AMD EPYC).", "HSE06 relaxation, with a search for lower states, in our DFT code, 3 runs (50 atoms): 289 to 504 s each on 8 vCPUs (AMD EPYC).", "HSE06 band edges of the host in our DFT code, 2 runs (5 atoms): 9 to 12 s each on 16 vCPUs (AMD EPYC).", "HSE06 relaxation of the host's own cell in our DFT code (5 atoms): 45 s on 8 vCPUs (Intel Xeon).", "DD-RSH-CAM single point, with a search for lower states, in our DFT code (50 atoms): 1,283 s on 8 vCPUs (Intel Xeon).", "DD-RSH-CAM relaxation, with a search for lower states, in our DFT code, 3 runs (50 atoms): 475 to 2,044 s each on 8 vCPUs (AMD EPYC, Intel Xeon).", "DD-RSH-CAM band edges of the host in our DFT code, 2 runs (5 atoms): 12 to 19 s each on 16 vCPUs (AMD EPYC).", "DD-RSH-CAM relaxation of the host's own cell in our DFT code (5 atoms): 32 s on 8 vCPUs (AMD EPYC).", "HSE06 single point of a reference in our DFT code, 2 runs (2 to 3 atoms): 5 to 19 s each on 8 vCPUs (AMD EPYC).", "r²SCAN+rVV10 single point, with a search for lower states, in our DFT code, 2 runs (50 atoms): 52 to 154 s each on 8 vCPUs (AMD EPYC, Intel Xeon).", "r²SCAN+rVV10 single point of a reference in our DFT code, 2 runs (2 to 3 atoms): 3 to 4 s each on 8 vCPUs (AMD EPYC)."]}